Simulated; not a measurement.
{"formula": "Rb2(O2)F2", "space_group": "P2_1/c", "property": "orbital make-up of the electronic states", "method": {"name": "r²SCAN, with Löwdin's projections of the states", "program": "our DFT code", "known_error": "In our tests on 61 crystals, our DFT code and VASP agreed within 0.05 eV on a centre and 1 point on a share nine times in ten, but another choice of orbitals often changes a share by 10 to 60% of itself, and typically moves a centre by 0.1 eV, or by 0.3 for an early metal's d and 0.7 for a metal's p."}, "notes": ["Our DFT code projects the states on free atoms' orbitals, made orthogonal by Löwdin's method, and our own script averages over energy, so counts and shares are approximate.", "A shell's centre is the mean energy of the middle 80% of its filled states, over all its element's atoms, and its marks are the means around their 10% and 90% points. Its count includes its share of the bonds, so a formally empty shell has one too.", "What a shell has below the lowest energy that is counted, as in the 2s bands of N, O and F, is left out, so its count can be short.", "Energies are from the valence-band top, and states are counted down to −12 eV, or −17 for Rb 4p. A shell may have gaps between its marks, so its centre is a mean and needn't be a level. Weight in a distant band can pull a mark far out, and the centre too.", "The shares of the highest filled and the lowest empty state are means over any states that are degenerate with them. Those within 0.3 eV can differ, since a flatter band nearby can outweigh that state.", "The rest of the states lies in shells that aren't named, such as most elements' outer s, or in no orbital, as between the atoms. Most metals' empty p shells aren't projected on, so their neighbours' counts and shares take in part of that weight.", "These states are calculated without spin–orbit coupling, which would split Rb 4p.", "The remaining notes are on the crystal's structure and ground state.", "Where the moments lie on non-metals, the gap in r²SCAN can be far narrower than a hybrid functional's.", "r²SCAN can choose the wrong magnetic order, or give one to a crystal that really has none."], "caution": "The crystal's structure or ground state is in some doubt; see the notes after the results.", "values": {"filled_shells": {"Rb 4p": {"electrons_per_atom": 6.0, "centre_eV": -7.59, "lower_mark_eV": -7.9, "upper_mark_eV": -7.3}, "O 2p": {"electrons_per_atom": 3.7, "centre_eV": -5.8, "lower_mark_eV": -8.4, "upper_mark_eV": -1.3}, "F 2p": {"electrons_per_atom": 5.9, "centre_eV": -0.31, "lower_mark_eV": -0.6, "upper_mark_eV": -0.1}}, "shares_within_0.3_eV_of_the_valence_band_top_percent": {"F 2p": 96, "the rest": 4}, "shares_within_0.3_eV_of_the_conduction_band_bottom_percent": {"O 2p": 98, "the rest": 2}, "shares_of_the_highest_filled_state_percent": {"F 2p": 95, "the rest": 5}, "shares_of_the_lowest_empty_state_percent": {"O 2p": 97, "the rest": 3}, "other_spins_edge_below_the_valence_band_top_eV": 0.0, "other_spins_edge_above_the_conduction_band_bottom_eV": 4.29, "top_and_bottom_have_opposite_spins": false}, "structure": {"cell": {"a": 8.986, "b": 3.889, "c": 7.868, "beta": 103.94}, "sites": [["Rb", "4e", 0.1633, 0.2496, 0.1699], ["O", "4e", 0.5, 0.5374, 0.4258], ["F", "4e", 0.1534, 0.7494, 0.9173]], "relaxed_in": "r²SCAN", "starting_structure": "a calculated one from the Alexandria database"}, "ground_state": {"method": "r²SCAN", "program": "our DFT code", "energy_above_hull_meV_per_atom": 49, "magnetic_order": "ferromagnetic", "kind_of_order_is_decided_in_this_method": false}, "notes_on_the_results": {"notes": ["The highest energy at which Rb 4p holds most of the states is −7.25 eV, and the next band begins 0.10 eV above that.", "The remaining notes are on the crystal's structure and ground state.", "The magnetic order is undecided, since the lowest states are too close to rank with confidence."]}, "run_times": {"this_property": ["Our DFT code, r²SCAN single point with density of states (12 atoms, 84 k-points, 784-point k-mesh for the density of states, spin-polarised): 64 s on 16 vCPUs (Intel Xeon)."]}}